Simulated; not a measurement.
{"formula": "BaSn6Te8", "space_group": "P-3", "property": "electric field gradients and quadrupole couplings", "method": {"name": "r²SCAN+rVV10", "program": "dft", "known_error": "In our tests on 74 crystals, 83 quadrupole couplings of various elements lay typically 10% from the measured ones, and within 25% four times in five, though small ones can be far off."}, "notes": ["The gradients are for atoms at rest. Vzz is the tensor's principal value of largest size. A coupling is the size of eQVzz/h, for the isotope's tabulated quadrupole moment Q (Stone, IAEA, INDC(NDS)-0833, 2021). A site's number counts its element's sites in the structure's order.", "Spin–orbit coupling is left out, which can move the gradients at and beside Sn and Te. In our tests it moved some heavy elements' by next to nothing, and Bi's in Bi₂Se₃ by over half."], "caution": "Some of these results are doubtful; see the notes after them.", "structure": {"cell": {"a": 11.253, "c": 4.619}, "sites": [["Ba", "1a", 0, 0, 0], ["Sn", "6g", 0.1355, 0.4688, 0.2186], ["Te", "2d", "1/3", "2/3", 0.7429], ["Te", "6g", 0.0306, 0.7194, 0.2664]], "relaxed_in": "r²SCAN+rVV10", "starting_structure": "a calculated one from the Alexandria database"}, "values": {"sites": {"Ba": {"Vzz_1e21_V_per_m2": 13.2, "asymmetry": 0.0, "Vzz_axis": "along c", "isotope": "137Ba", "quadrupole_coupling_size_MHz": 75.2, "highest_NQR_line_MHz": 37.6}, "Sn": {"Vzz_1e21_V_per_m2": -2.31, "asymmetry": 0.46}, "Te1": {"Vzz_1e21_V_per_m2": 34.2, "asymmetry": 0.0}, "Te2": {"Vzz_1e21_V_per_m2": -16.5, "asymmetry": 0.32}}}, "ground_state": {"method": "r²SCAN+rVV10", "program": "dft", "energy_above_hull_meV_per_atom": 101, "magnetic_order": "none"}, "notes_on_the_results": {"notes": ["At Sn, Te1 and Te2, a coarser mesh of k-points may change the gradient by up to a quarter, or by 0.04 × 10²¹ V/m² where it is small."]}, "run_times": {"this_property": ["r²SCAN+rVV10 single point with electric field gradients, 2 runs (15 atoms): 9 s (192 k-points) and 25 s (396 k-points) on 16 vCPUs (AMD EPYC)."]}}